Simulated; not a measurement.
{"formula": "Si2SeS3", "space_group": "Cm", "property": "Bader charges", "method": {"name": "r²SCAN+rVV10, with Bader's analysis of the density", "program": "our DFT code", "known_error": "In our tests on over 100 crystals, our DFT code's and VASP's mean charges of an element differed by 0.01 e in the median, and by about 0.3 e at most, in perchlorates, where our DFT code's match a calculation with all the electrons."}, "notes": ["A Bader charge is not an oxidation state: in a salt it's usually smaller, and in an alloy it also counts how the atoms share the space.", "Our own script averages the atoms' charges, and gives any maximum of the density on a bond between two like atoms of a non-metal or metalloid to those atoms.", "The remaining notes are on the crystal's structure and ground state.", "The gap in r²SCAN+rVV10 is typically 20 to 30% too narrow, by our tests."], "values": {"mean_charges_e": {"Si": 2.61, "Se": -1.15, "S": -1.36}, "mean_basin_volumes_Å3": {"Si": 6.3, "Se": 37.4, "S": 34.1}}, "structure": {"cell": {"a": 11.173, "b": 5.597, "c": 5.618, "beta": 119.97}, "sites": [["Si", "4b", 0, 0.2472, 0], ["Se", "2a", 0.3722, 0, 0.6461], ["S", "2a", 0.1181, 0, 0.9115], ["S", "2a", 0.6164, 0, 0.3186], ["S", "2a", 0.8865, 0, 0.1012]], "relaxed_in": "r²SCAN+rVV10", "starting_structure": "a calculated one from the Open Quantum Materials Database"}, "ground_state": {"method": "r²SCAN+rVV10", "program": "our DFT code", "energy_above_hull_meV_per_atom": 13, "magnetic_order": "none"}, "run_times": {"this_property": ["Our DFT code, r²SCAN+rVV10 single point with Bader charges (6 atoms, 245 k-points): 17 s on 4 vCPUs (AMD EPYC)."]}}